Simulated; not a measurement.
{"formula": "Cs3BAs2", "space_group": "C2/c", "property": "relaxed structure and formation energy", "method": {"name": "r²SCAN+rVV10", "program": "dft", "known_error": "On compounds with a large volume per atom in our tests, it missed measured formation enthalpies by 0.06 eV per atom and volumes by 1.7% on average. Its competing phases and elements may have used one too. Put on one zero, their energies agreed within 0.13 meV per atom in nine of ten, but about one magnetic run in fifty ended in another state."}, "notes": ["A learned potential took the relaxation's first steps, and DFT finished it. No distortion of lower symmetry was looked for, except any that an order of spins or orbitals brings, so the crystal may be unstable against one.", "The hull is built from a list of measured and predicted phases of these elements, in the same method. Most of those were relaxed by a learned potential and then loosely by DFT, which in a few left the potential's cell as it was.", "A label such as Cs1 counts that element's sites, in the structure's order.", "Our list of phases has no other structure of this formula, so none was compared.", "The gap in r²SCAN+rVV10 is typically 20 to 30% too narrow, by our tests."], "structure": {"cell": {"a": 9.971, "b": 9.782, "c": 10.051, "beta": 110.31}, "sites": [["Cs", "4e", 0, 0.1546, 0.25], ["Cs", "8f", 0.2035, 0.4476, 0.9826], ["B", "4e", 0, 0.787, 0.25], ["As", "8f", 0.122, 0.2152, 0.645]], "relaxed_in": "r²SCAN+rVV10", "before_relaxation": {"source": "a calculated one from the Materials Project", "space_group": "C2/c", "cell": {"a": 10.097, "b": 9.936, "c": 10.146, "beta": 110.35}, "sites": [["Cs", "4e", 0, 0.1555, 0.25], ["Cs", "8f", 0.205, 0.447, 0.9813], ["B", "4e", 0, 0.787, 0.25], ["As", "8f", 0.1211, 0.2155, 0.6461]]}}, "values": {"formation_energy_eV_per_atom": -0.555, "energy_above_hull_meV_per_atom": 0, "cohesive_energy_eV_per_atom": 3.01, "band_gap_eV": 1.93, "gap_is_direct": false, "least_direct_gap_eV": 1.99, "density_g_per_cm3": 4.04, "volume_Å3_per_atom": 38.31, "magnetic_order": "none", "dimensions_of_bonding": 3, "is_polar": false, "nearest_neighbours_Å": {"B–As": 1.87, "Cs–B": 3.4}, "neighbours": {"Cs1": "1 B at 3.60 Å, 6 As (4 at 3.77 and 2 at 4.07 Å) and 6 Cs (2 at 3.81, 2 at 4.47 and 2 at 4.63 Å)", "Cs2": "2 B at 3.40 and 3.59 Å, 6 As at 3.62 to 4.23 Å and 5 Cs at 3.81 to 4.63 Å", "B": "2 As at 1.87 Å (179° apart) and 5 Cs (2 at 3.40, 2 at 3.59 and 1 at 3.60 Å)", "As": "1 B at 1.87 Å and 8 Cs at 3.62 to 4.07 Å"}, "lowest_mixture_of_other_formulas": [{"formula": "Cs2As", "space_group": "Pnma", "share_of_atoms": 0.472, "formation_energy_eV_per_atom": -0.535, "structure_is_by_analogy": true}, {"formula": "Cs5As4", "space_group": "C2/m", "share_of_atoms": 0.333, "formation_energy_eV_per_atom": -0.624, "structure_is_by_analogy": true}, {"formula": "B6As", "space_group": "R-3m", "share_of_atoms": 0.194, "formation_energy_eV_per_atom": -0.211, "structure_is_from": "the Materials Project"}], "energy_above_that_mixture_meV_per_atom": -53}, "measured": ["Measured on Cs3BAs2 (monoclinic): band gap 1.8 eV (single crystal).", "Measured on Cs3BAs2 (monoclinic): density 3.929 g/cm³ (single crystal, X-ray density).", "Measured on Cs3BAs2 (phase not stated): density 3.929 g/cm³ (monoclinic, calculated from X-ray cell)."], "notes_on_the_results": {"notes": ["The formation energy is relative to bcc Cs, α-rhombohedral B and grey As.", "The relaxed crystal is itself among the listed phases, one from the Materials Project, and the Materials Project or the COD lists a sample in its space group.", "No moments survive from a start with parallel spins.", "The band gap is indirect, from a point near k = (0.53, 0.03, −0.55) to a point near k = (0.65, 0, −0.37). At their nearest, the two edges' k-points lie 0.16 Å⁻¹ apart. The least direct gap lies at a point near k = (0.62, 0.05, −0.38). Here k is in the reciprocal axes of the conventional cell."]}, "run_times": {"relaxation_and_ground_state": ["r²SCAN+rVV10 single point (12 atoms, 24 k-points, spin-polarised): 20 s on 4 vCPUs (AMD EPYC).", "r²SCAN+rVV10 relaxation, 2 runs (12 atoms): 9 s (96 k-points, 2 steps) and 11 s (24 k-points, 6 steps) on 16 vCPUs (AMD EPYC).", "r²SCAN+rVV10 single point with band energies, 3 runs (12 atoms, 24 k-points): from 7 s (bands at 30 k-points) to 14 s (bands at 79 k-points) on 16 vCPUs (AMD EPYC), summing to 30 s.", "Together these used 15 vCPU-minutes."]}}